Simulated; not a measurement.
{"formula": "SrCaGe2O6", "space_group": "C2/c", "property": "effective masses", "method": {"name": "r²SCAN without spin–orbit coupling or phonons, as the bare bands' conductivity masses, averaged over each edge's carriers at 300 K", "program": "The DFT code and BoltzTraP2 26.3.1", "known_error": "In our tests against HSE06 with spin–orbit coupling, r²SCAN's mean masses were 8% off for the electrons of 12 semiconductors and 13% off for the holes of nine, which were mostly too light."}, "notes": ["A carrier's mass is the harmonic mean over directions.", "The distance to the next band is the least at one k-point, among the states within 0.1 eV of the edge.", "Coordinates of k are in the reciprocal axes of the conventional cell.", "The remaining notes are on the crystal's structure and ground state.", "The gap in r²SCAN is typically 20 to 30% too narrow, by our tests."], "structure": {"cell": {"a": 10.411, "b": 10.349, "c": 5.386, "beta": 98.54}, "sites": [["Sr", "4e", 0, 0.1025, 0.25], ["Ca", "4e", 0, 0.6972, 0.25], ["Ge", "8f", 0.2086, 0.4114, 0.273], ["O", "8f", 0.1213, 0.2848, 0.1356], ["O", "8f", 0.1241, 0.1035, 0.6796], ["O", "8f", 0.1575, 0.4486, 0.575]], "relaxed_in": "r²SCAN", "starting_structure": "a calculated one from the Alexandria database"}, "values": {"electron_mass_mₑ": 0.45, "electron_masses_by_direction_mₑ": {"at 19° from c": 0.4, "along b": 0.48, "at 19° from the normal to the bc plane": 0.49}, "electron_density_of_states_mass_mₑ": 0.44, "effective_density_of_conduction_states_at_300_K_per_cm3": 7.4e+18, "conduction_bottom_at": "Γ", "distance_to_the_next_conduction_band_eV": 1.45, "hole_mass_mₑ": 3.0, "hole_masses_by_direction_mₑ": {"along [10−1]": 1.4, "along b": 5.9, "at 26° from the normal to the ab plane": 9.1}, "hole_density_of_states_mass_mₑ": 3.5, "effective_density_of_valence_states_at_300_K_per_cm3": 1.7e+20, "valence_top_at": "zone-boundary point k = (0, 1, 0)", "distance_to_the_next_valence_band_eV": 0.17}, "ground_state": {"method": "r²SCAN", "program": "dft", "energy_above_hull_meV_per_atom": 63, "magnetic_order": "none"}, "run_times": {"this_property": ["r²SCAN single point with band energies, 6 runs (20 atoms, 30 k-points): from 9 s (bands at 32 k-points) to 43 s (bands at 320 k-points) on 16 vCPUs (AMD EPYC), summing to 2.5 min.", "BoltzTraP2, band interpolation and Boltzmann transport (20 atoms, 3 bands, 608 irreducible k-points): 24 s on 4 vCPUs (Intel Xeon).", "Together these used 41 vCPU-minutes."]}}